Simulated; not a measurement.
{"formula": "Y2Pd3CuSi4", "space_group": "P-4m2", "property": "optical response and colour of a metal", "method": {"name": "r²SCAN", "program": "dft", "known_error": "In our tests on 21 metals, its reflectance near 633 nm missed the measured one by 4 percentage points in the median, but by 19 to 28 in copper, TiN and AuAl₂, and in an earlier test by 38 in VN."}, "notes": ["The spectrum is that of independent particles, without local fields or spin–orbit coupling. The free electrons' damping isn't calculated, but taken as 0.1 eV. The transitions between bands are smeared by 0.1 eV, and their lifetimes, which would smooth peaks and dips, are left out.", "A reflectance is a flat surface's at normal incidence, and the colour is that of its mirror reflection in daylight. They and ε are means over polarisations. The film is free-standing and has that mean ε, and the sunlight is AM1.5G. The sphere is far smaller than the wavelength, and a value for a range is a mean over photon energy.", "The lowest plasmon is taken as the first energy at which ε₁ rises through zero with an ε₂ under 2, or under 5 if that zero is sharp. The strongest peak of energy loss can lie far higher. Over 8 eV ε₁ often grazes zero, so the plasmon can be many eV wide, and another zero could have counted. Its energy hasn't been tested against measurement."], "structure": {"cell": {"a": 4.101, "c": 9.986}, "sites": [["Y", "2g", 0, 0.5, 0.2463], ["Pd", "1a", 0, 0, 0], ["Pd", "2g", 0, 0.5, 0.6273], ["Cu", "1b", 0.5, 0.5, 0], ["Si", "1c", 0.5, 0.5, 0.5], ["Si", "1d", 0, 0, 0.5], ["Si", "2g", 0, 0.5, 0.8685]], "relaxed_in": "r²SCAN", "starting_structure": "a calculated one from the Alexandria database"}, "values": {"unscreened_plasma_energy_of_free_electrons_eV": 5.37, "least_unscreened_plasma_energy_over_polarisations_eV": 4.5, "polarisation_of_plasmon_and_onset": "across c", "lowest_plasmon_eV": 16.67, "interband_onset_eV": null, "reflectance_percent": {"450 nm": 41, "550 nm": 48, "633 nm": 51, "650 nm": 51}, "permittivity_at_633_nm": {"ε1": -2.1, "ε2": 12}, "interband_ε2": {"0.5 eV": 40, "0.75 eV": 37, "1 eV": 27, "1.25 eV": 19, "1.5 eV": 15, "2 eV": 11, "3 eV": 9.0, "5 eV": 7.4}, "plasmonic_quality_−ε1/ε2_at_633_nm": 0.18, "colour_CIELAB": {"L*": 75, "a*": 1, "b*": 8, "C*": 8}, "sunlight_absorbed_by_an_opaque_piece_percent": 41, "daylight_through_a_10_nm_film_percent": 36, "width_of_hyperbolic_range_eV": 0.0, "absorption_of_a_small_sphere_in_water_um2_per_um3": {"400 to 700 nm": 23, "700 to 1350 nm": 7.0}, "mean_interband_ε2_from_800_to_2500_nm": 27}, "ground_state": {"method": "r²SCAN", "program": "dft", "energy_above_hull_meV_per_atom": 61, "magnetic_order": "none"}, "notes_on_the_results": {"notes": ["The free electrons' plasma energy is 5.37 eV (5.8 across c and 4.5 along c). The plasmon is given for light polarised across c, where the crystal conducts best. That polarisation's ε₁ first rises through zero at 1.93 eV, but with an ε₂ of 12 that is too damped to count as a plasmon. The lowest zero that is sharp, or has little loss, is the plasmon at 16.67 eV.", "For light polarised across c, the ε₂ of the transitions between bands is already over 1 at 0.3 eV, the lowest energy that is looked at, so no onset is given. A clear window, in which it stays under 1 just above the plasmon, is looked for only where the plasmon lies under 5 eV.", "At 633 nm, by axis, ε is 0.30 + 13i across c and −7.0 + 9.5i along c. Depending on the polarisation, it reflects 46% across c and 61% along c, a contrast of 15 points.", "The absorption of a small sphere of it in water has no strong, clear peak between 0.5 and 5 eV, but rises to 58 μm² per μm³ by 5 eV. The sphere's plasmon needs ε₁ near −3.5 and a small ε₂.", "From 4.68 eV to 6.79 eV, ε₁ is negative for one polarisation and positive for another, and that is the widest of several such stretches. But to count as hyperbolic it has to be larger in size than ε₂ in both, and no such range is 0.05 eV wide. Within that stretch it comes nearest at 6.54 eV, where ε is 0.93 + 7.1i across c and −0.81 + 6.1i along c."]}, "run_times": {"this_property": ["r²SCAN single point with independent-particle optics (10 atoms, 384 k-points, 192-point k-mesh for the optics, 134 bands, k·p interpolation between the k-points): 63 s on 4 vCPUs (AMD EPYC)."]}}